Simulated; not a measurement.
{"formula": "Ta2V4W5", "space_group": "P-1", "property": "Bader charges", "method": {"name": "r²SCAN, with Bader's analysis of the density", "program": "our DFT code", "known_error": "In our tests on over 100 crystals, our DFT code's and VASP's mean charges of an element differed by 0.01 e in the median, and by about 0.3 e at most, in perchlorates, where our DFT code's match a calculation with all the electrons."}, "notes": ["Sites are numbered by element in the order of the structure's list, and are given only where an element's atoms differ by 0.05 e or more.", "A Bader charge is not an oxidation state: in a salt it's usually smaller, and in an alloy it also counts how the atoms share the space.", "Our own script averages the atoms' charges, and gives any maximum of the density on a bond between two like atoms of a non-metal or metalloid to those atoms.", "Electrons between the atoms, as in an electride, count as an atom's unless the density has a maximum there.", "The values leave out spin–orbit coupling."], "structure": {"cell": {"a": 2.756, "b": 6.699, "c": 9.275, "alpha": 91.81, "beta": 95.61, "gamma": 97.9}, "sites": [["Ta", "2i", 0.0916, 0.806, 0.4547], ["V", "2i", 0.1856, 0.6349, 0.9112], ["V", "2i", 0.284, 0.4521, 0.3539], ["W", "1a", 0, 0, 0], ["W", "2i", 0.3711, 0.2826, 0.8237], ["W", "2i", 0.4559, 0.0961, 0.2673]], "relaxed_in": "r²SCAN", "starting_structure": "a calculated one from the Alexandria database"}, "values": {"mean_charges_e": {"Ta": 0.23, "V": 0.58, "W": -0.55}, "charges_of_unlike_sites_e": {"V1": 0.66, "V2": 0.5, "W1": -0.26, "W2": -0.66, "W3": -0.59}, "mean_basin_volumes_Å3": {"Ta": 16.3, "V": 11.5, "W": 18.0}}, "ground_state": {"method": "r²SCAN", "program": "our DFT code", "energy_above_hull_meV_per_atom": 93, "magnetic_order": "none"}, "run_times": {"this_property": ["Our DFT code, r²SCAN single point with Bader charges (11 atoms, 576 k-points): 40 s on 16 vCPUs (AMD EPYC)."]}}